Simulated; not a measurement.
{"subject": "Diffusion of one Ru adatom on Ru(0001) with Al in a quarter of its top layer", "series": ["Adatoms on Ru(0001) with Al in a quarter of its top layer, in which the adatom changes", "Ru adatoms on Ru(0001), with a solute in a quarter of its top layer, in which the solute changes"], "substrate": "The cell has Al₄Ru₆₀ and one adatom, in 10.76 × 10.76 Å at 60°, and is 21.9 Å high. It was cut from the hcp crystal (a = 2.691 Å in PBEsol, and r²SCAN+rVV10's c/a of 1.577), with close-packed rows along x, and its lowest 32 atoms are held. The added element's arrangement is a chosen model, p(2×2), and wasn't compared with others, such as mixed, clustered or misfitted ones. The clean slab was relaxed in each semilocal method, also from one random shake, which found nothing lower by over 0.02 eV. No other reconstruction was tried, whatever the real face does.", "method": {"PBEsol": "Plane-wave PAW in the DFT code, with a cutoff of 420 eV (the middle of a smooth one), 3 × 3 k-points centred on Γ, Gaussian smearing of 0.15 eV extrapolated to zero, and a dipole correction. Sites and saddles were run without spin, unless a test of each found a lower magnetic state. Each site and saddle is converged to 0.03 eV/Å on DFT's own forces, and each saddle's DFT curvature along its path is negative or nearly zero, unless a doubt says otherwise. Forces had an SCF tolerance of 1e-6 eV an atom, which is looser than the default. Each energy had the default, and the program's search for lower electronic states. In a magnetic slab that search keeps the order of the slab's moments.", "r²SCAN+rVV10": "Converged in the same way at its own lattice constant (+0.2%), with a cutoff of 450 eV. Its points began at PBEsol's, and it had no search of its own for other sites or paths.", "RPBE": "Converged in the same way at its own lattice constant (+1.6%), with a cutoff of 420 eV. Its points began at PBEsol's, and it had no search of its own for other sites or paths.", "search": "The learned potential PET-MAD-S v1.6.0 and then PET-OMAD-S v1.0.0, corrected to this case's 17 PBEsol points, proposed the structures. From 9 unlike places it found 3 sites and traced 1 path between sites, and 5 exchanges with one surface atom, of which DFT followed the lowest if it came within about 0.6 eV of the hops. Every energy here is DFT's, but which sites a saddle joins, and the stability of each point in other directions, rest on that corrected potential. An exchange that DFT didn't follow can still end far below the adatom's lowest site.", "left_out": "The energies have no zero-point or thermal part, and no spin–orbit coupling. The cell is neutral, and the surface has no defects but those named."}, "known_errors": ["No measurement on a strained, capped, alloyed or partly covered metal was compared. Against 87 measured barriers on flat faces, mostly of metals, r²SCAN+rVV10's median error is 26% (0.08 eV), more often too high than too low, which misses our mark of 20%. Between cases that share an adatom or a substrate and differ by over 0.1 eV, it has the right order in 169 of 186 pairs, with a mean error of 47% of the mean difference. The measurements have errors too, and those of different laboratories sometimes differ severalfold. On the 67 that all three have, the median errors are 25% in r²SCAN+rVV10, 26% in PBEsol and 19% in RPBE.", "Against 26 measured adsorption energies of metal atoms, nearly all on metals, r²SCAN+rVV10's median error is 26% (0.53 eV; always guessing the measured median gives 15%), and it binds too strongly in 21. That misses our mark of 10%.", "A harder search from other starts, begun on another potential, was made for 24 random cases of this sort. It changed none of 31 barriers by over 0.03 eV, and 2 more had a value in only one of the searches. Rearranged structures are only met by chance, and it met one over 0.1 eV below the usual search's lowest in 1 of those cases. In one its lowest site was 1.6 eV (20%) higher.", "In 15 random cases on flat metals, two more layers with a finer k-mesh and more vacuum changed barriers by a mean of 0.01 eV (2% of their mean size) and at most 0.03 eV, and adsorption energies by a mean of 0.04 eV (1% or less of their mean size) and at most 0.14 eV. In 1 case the larger cell gave no barrier. In one more the two cells' lowest sites were unlike structures, 2.8 eV apart.", "In 11 random cases on flat metals, a wider cell changed barriers by a mean of 0.01 eV (3% of their mean size) and at most 0.07 eV, and adsorption energies by a mean of 0.04 eV (1% of their mean size) and at most 0.11 eV. In one more the two cells' lowest sites were unlike structures, 1.1 eV apart."], "meanings": "An adsorption energy is from the clean slab and the free atom, and is negative where the atom binds. A barrier for hopping is the highest saddle on the lowest route that was found from the adatom's lowest site to a copy of it, less that site's energy. A structure counts as rearranged, and not as a site, if an atom of the slab has left its place, or if the adatom lies over 2 Å below where it would touch the slab from above (by covalent radii).", "doubts": ["Some of these results are doubtful; see the notes after them."], "energies_eV": {"barrier for hopping, in the easiest direction": {"PBEsol": 0.775, "r²SCAN+rVV10": 0.601, "RPBE": 0.649}, "adsorption energy": {"PBEsol": -6.233, "r²SCAN+rVV10": -5.177, "RPBE": -4.78}}, "agreement_between_methods": ["The barrier for hopping spans 0.174 eV among these 3 methods, or 26% of their mean size.", "The adsorption energy spans 1.453 eV among these 3 methods, or 27% of their mean size.", "They agree on the sign of each energy that more than one of them gives."], "rates_per_second": {"about": "At 25, 100, 250 and 400 °C, for crossing one copy of that saddle from the site that its barrier counts from, by transition-state theory with no tunnelling or recrossing. Every method takes PBEsol's prefactors, which treat the adatom alone, on a held slab, as a quantum harmonic oscillator. The prefactors haven't been checked against measurements, and an error of 0.1 eV in a barrier changes a rate 49-fold at 25 °C and 5.6-fold at 400 °C.", "hopping, in the easiest direction": {"prefactor": "3.4e12, 3.4e12, 3.4e12, 3.4e12 (from vibrations of 3.7, 3.7 and 6.5 THz at the site, and 4.1 and 6.5 THz across the saddle)", "PBEsol": "2.7e-1, 1.2e2, 1.2e5, 5.3e6", "r²SCAN+rVV10": "2.4e2, 2.6e4, 5.5e6, 1.1e8", "RPBE": "3.6e1, 5.8e3, 1.9e6, 4.7e7", "fastest_over_slowest": "8.7e2, 2.2e2, 47, 20"}}, "routes_in_PBEsol": {"barrier for hopping, in the easiest direction": "Routes of this height span the whole plane. On the corrected potential one of them has 2 moves, of 2.7 and 2.7 Å, and advances by (-2.7, 4.7) Å."}, "sites_and_saddles_in_PBEsol": {"lowest site": {"place": "an hcp hollow (above an atom of the second layer)", "nearest_neighbours_A": "3 Ru at 2.35", "height_over_the_clean_slab's_outermost_atom_A": 1.5, "most_displaced_atom_of_the_slab": "Ru, by 0.18 Å", "adatom's_Bader_charge_e": -0.09, "adatom's_Hirshfeld_moment_muB": 0.0, "change_in_the_work_function_eV": -0.38, "atoms_around_the_adatom_A": "Ru 0.00 0.00 0.00; Ru 0.00 1.71 -1.61; Ru 1.48 -0.85 -1.61; Ru -1.48 -0.85 -1.61; Al 0.00 -3.14 -1.48; Al -2.72 1.57 -1.48; Al 2.72 1.57 -1.48; Ru 0.00 0.00 -3.74"}, "saddle of the hop": {"energy_over_the_lowest_site_eV": 0.775, "place": "0.3 Å from a bridge", "nearest_neighbours_A": "1 Ru at 2.25, 1 Al at 2.37, 1 Ru at 2.54", "height_over_the_clean_slab's_outermost_atom_A": 1.57, "most_displaced_atom_of_the_slab": "Al, by 0.29 Å", "adatom's_Bader_charge_e": -0.51, "adatom's_Hirshfeld_moment_muB": 0.0, "change_in_the_work_function_eV": -0.34, "adatom's_rough_share_of_the_motion_along_the_path": 0.85, "atoms_around_the_adatom_A": "Ru 0.00 0.00 0.00; Ru 1.39 0.28 -1.74; Al -1.67 0.34 -1.65; Ru -0.07 -1.94 -1.65; Ru -0.07 2.54 -1.72; Ru 2.66 -2.08 -1.77; Ru -2.76 -2.11 -1.76; Ru -0.06 1.06 -3.83; Ru 2.70 2.65 -1.75"}, "other site 1": {"energy_over_the_lowest_site_eV": 0.321, "place": "0.3 Å from an hcp hollow (above an atom of the second layer)", "nearest_neighbours_A": "2 Ru at 2.32, 1 Al at 2.45", "height_over_the_clean_slab's_outermost_atom_A": 1.55, "most_displaced_atom_of_the_slab": "Ru, by 0.18 Å", "adatom's_Bader_charge_e": -0.48, "adatom's_Hirshfeld_moment_muB": 0.0, "change_in_the_work_function_eV": -0.36, "atoms_around_the_adatom_A": "Ru 0.00 0.00 0.00; Ru 0.26 1.58 -1.68; Ru -1.24 -1.01 -1.68; Al 1.65 -0.95 -1.54; Ru -2.41 1.39 -1.73; Ru 3.00 1.39 -1.74; Ru 0.29 -3.30 -1.74; Ru 0.26 -0.15 -3.81"}}, "clean_surface": {"work_function_eV": {"PBEsol": 4.94, "r²SCAN+rVV10": 4.95, "RPBE": 4.67}, "top_layer's_d_band_centre_from_the_Fermi_level_eV": {"PBEsol": {"Ru": -1.4}}, "largest_Hirshfeld_moment_of_an_atom_muB": {"PBEsol": 0.0, "r²SCAN+rVV10": 0.41, "RPBE": 0.0}}, "free_atom": {"moment_muB": {"PBEsol": 4.0, "r²SCAN+rVV10": 4.0, "RPBE": 4.0}}, "notes_on_the_results": {"doubts": ["The methods give the adatom unlike spins at its lowest site, with 0.0 μB in PBEsol, 1.1 μB in r²SCAN+rVV10 and 0.0 μB in RPBE.", "The clean slab is magnetic in r²SCAN+rVV10 (up to 0.41 μB on an atom), but not in PBEsol and RPBE. That magnetism may be an error of the functional, which its values then carry."]}, "run_times": ["r²SCAN+rVV10 relaxation of a bulk metal in the DFT code (2 atoms): 12 s on 8 vCPUs (AMD EPYC).", "r²SCAN+rVV10 relaxation of a clean slab (64 atoms): 1,965 s on 16 vCPUs (AMD EPYC).", "PBEsol relaxation of a bulk metal in the DFT code (2 atoms): 8 s on 8 vCPUs (AMD EPYC).", "PBEsol relaxation of a clean slab, 2 runs (64 atoms): 27 to 189 s each on 16 vCPUs (AMD EPYC).", "search for sites and paths on the learned potential PET-MAD-S v1.6.0 (65 atoms): 298 s on 8 vCPUs (AMD EPYC).", "PBEsol single points that steer the search in the DFT code, 5 runs (65 atoms): 52 to 168 s each on 16 vCPUs (AMD EPYC).", "search for sites and paths on the learned potential PET-OMAD-S v1.0.0, corrected to the DFT points so far, 3 runs (65 atoms): 58 to 154 s each on 8 vCPUs (AMD EPYC, Intel Xeon).", "PBEsol points that settle a minimum, and its search for lower states, in the DFT code, 2 runs (65 atoms): 178 to 192 s each on 16 vCPUs (AMD EPYC).", "PBEsol points that settle a saddle, and its search for lower states, in the DFT code (65 atoms): 210 s on 16 vCPUs (AMD EPYC).", "PBEsol single point of a clean slab, with the search for lower states, in the DFT code (64 atoms): 198 s on 16 vCPUs (AMD EPYC).", "PBEsol states of a free atom in the DFT code (1 atoms): 14 s on 8 vCPUs (AMD EPYC).", "PBEsol single points for the adatom's vibrations in the DFT code, 2 runs (65 atoms): 108 to 117 s each on 16 vCPUs (AMD EPYC).", "r²SCAN+rVV10 single point of a clean slab, with the search for lower states, in the DFT code (64 atoms): 326 s on 16 vCPUs (AMD EPYC).", "r²SCAN+rVV10 states of a free atom in the DFT code (1 atoms): 40 s on 8 vCPUs (AMD EPYC).", "r²SCAN+rVV10 points that settle a minimum, and its search for lower states, in the DFT code (65 atoms): 608 s on 16 vCPUs (AMD EPYC).", "r²SCAN+rVV10 points that settle a saddle, and its search for lower states, in the DFT code (65 atoms): 1,187 s on 16 vCPUs (AMD EPYC).", "RPBE relaxation of a bulk metal in the DFT code (2 atoms): 8 s on 8 vCPUs (AMD EPYC).", "RPBE relaxation of a clean slab, 2 runs (64 atoms): 40 to 232 s each on 16 vCPUs (AMD EPYC).", "RPBE single point of a clean slab, with the search for lower states, in the DFT code (64 atoms): 195 s on 16 vCPUs (AMD EPYC).", "RPBE states of a free atom in the DFT code (1 atoms): 16 s on 8 vCPUs (AMD EPYC).", "RPBE points that settle a minimum, and its search for lower states, in the DFT code (65 atoms): 306 s on 16 vCPUs (AMD EPYC).", "RPBE points that settle a saddle, and its search for lower states, in the DFT code (65 atoms): 350 s on 16 vCPUs (AMD EPYC)."]}